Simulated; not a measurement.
{"formula": "ZrTi2", "space_group": "Cmcm", "property": "relaxed structure and formation energy", "method": {"name": "r²SCAN", "program": "dft", "known_error": "On alloys and other crystals with few anions or none in our tests, it missed measured formation enthalpies by 0.05 eV per atom and volumes by 1.5% on average. Its competing phases and elements may have used any of our builds. Put on one zero, their energies agreed within 0.13 meV per atom in nine of ten, but about one magnetic run in fifty ended in another state."}, "notes": ["A learned potential took the relaxation's first steps, and DFT finished it. No distortion of lower symmetry was looked for, except any that an order of spins or orbitals brings, so the crystal may be unstable against one.", "The hull is built from a list of measured and predicted phases of these elements, in the same method. Most of those were relaxed by a learned potential and then loosely by DFT, which in a few left the potential's cell as it was.", "In our tests the cohesive energies of 22 transition metals missed by 0.4 eV per atom on average, and a compound carries its elements' errors in proportion.", "The states at the Fermi level are averaged over about 0.1 eV.", "A label such as Ti1 counts that element's sites, in the structure's order.", "The formation energy is relative to ω-Zr (lower in r²SCAN than its usual form) and ω-Ti (lower in r²SCAN than its usual form)."], "caution": "Some of these results are doubtful; see the notes after them.", "values": {"formation_energy_eV_per_atom": 0.05, "energy_above_hull_meV_per_atom": 50, "cohesive_energy_eV_per_atom": 4.97, "band_gap_eV": 0.0, "states_at_fermi_level_per_eV_per_atom": 1.13, "unenhanced_sommerfeld_coefficient_mJ_per_K2_per_mol_of_atoms": 2.66, "density_g_per_cm3": 5.35, "volume_Å3_per_atom": 19.34, "magnetic_order": "none", "list_of_orders": [{"order": "spins opposed in half of the Ti1–Ti2 pairs at 2.87 Å (0.3 μB on Ti)", "energy_meV_per_magnetic_atom": -1.2}, {"order": "no moments", "energy_meV_per_magnetic_atom": 0}], "dimensions_of_bonding": 3, "is_polar": false, "nearest_neighbours_Å": {"Ti–Ti": 2.87, "Zr–Ti": 2.98}, "neighbours": {"Zr": "8 Ti (4 at 2.98, 2 at 3.05 and 2 at 3.25 Å) and 4 Zr (2 at 3.07 and 2 at 3.09 Å) [anticuboctahedron]", "Ti1": "6 Ti (2 at 2.87, 2 at 2.95 and 2 at 3.07 Å) and 6 Zr (4 at 2.98 and 2 at 3.25 Å) [anticuboctahedron]", "Ti2": "10 Ti at 2.87 to 3.07 Å and 2 Zr at 3.05 Å [anticuboctahedron]"}, "lowest_mixture_of_other_formulas": [{"formula": "Ti", "share_of_atoms": 0.667}, {"formula": "Zr", "share_of_atoms": 0.333}], "energy_above_that_mixture_meV_per_atom": 50}, "structure": {"cell": {"a": 3.069, "b": 15.861, "c": 4.768}, "sites": [["Zr", "4c", 0, 0.062, 0.25], ["Ti", "4c", 0, 0.3811, 0.25], ["Ti", "4c", 0, 0.7283, 0.25]], "relaxed_in": "r²SCAN", "before_relaxation": {"source": "a calculated one from the Open Quantum Materials Database", "space_group": "Cmcm", "cell": {"a": 3.076, "b": 15.764, "c": 4.753}, "sites": [["Zr", "4c", 0, 0.0636, 0.25], ["Ti", "4c", 0, 0.3814, 0.25], ["Ti", "4c", 0, 0.7307, 0.25]]}}, "notes_on_the_results": {"notes": ["In a separate calculation of its elastic constants at 0 K, a strain lowered the structure's energy, so it came out mechanically unstable. These values are for it undistorted.", "Another structure of this formula, one from the Materials Project in space group P6/mmm, lies 17 meV per atom below the crystal. That structure has a formation energy of 0.033 eV per atom and 19.6 Å³ per atom, and is listed with 3 atoms in its primitive cell. On its own mesh of k-points, that structure's gap is zero in r²SCAN.", "No order of the spins is lower than this one, of those found from 11 collinear starts. The list's distances and energies, per Ti, are from rougher runs with fewer k-points, on the structure relaxed from parallel spins. With the two compared states relaxed and with the full k-points, the lowest of them lies 5.7 meV per Ti below this state, but it repeats an order of the crystal's own cell in a larger one, and isn't counted. In a metal such a difference can come from the two cells' k-meshes alone."]}, "run_times": {"relaxation_and_ground_state": ["The learned potential PET-MAD, first guess at the structure, which DFT may not use (6 atoms): 13 s on 4 vCPUs (AMD EPYC).", "r²SCAN single point, 16 runs: from 7 s (6 atoms, 336 k-points, light settings) to 34 s (12 atoms, 144 k-points, spin-polarised, light settings) on 4 vCPUs (AMD EPYC), summing to 4.6 min.", "r²SCAN single point, 6 runs (spin-polarised): from 12 s (12 atoms, 144 k-points, light settings) to 42 s (24 atoms, 84 k-points, light settings) on 16 vCPUs (AMD EPYC), summing to 2.2 min.", "r²SCAN relaxation (6 atoms, 336 k-points, 5 steps): 14 s on 4 vCPUs (AMD EPYC).", "r²SCAN relaxation, 2 runs (12 atoms, 480 k-points, spin-polarised): 1.9 min (11 steps) and 4.2 min (12 steps) on 16 vCPUs (AMD EPYC).", "r²SCAN single point with band energies (6 atoms, 360 k-points, bands at 319 k-points): 10 s on 16 vCPUs (AMD EPYC).", "Together these used 2.6 vCPU-hours."]}}